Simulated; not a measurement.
{"subject": "GaN with Al on 1.39% of the Ga sites (6.1×10²⁰ cm⁻³)", "series": ["Dopants on 1.39% of the Ga sites of GaN (6.1×10²⁰ cm⁻³)", "Al on Ga in GaN"], "host": {"name": "GaN", "space_group": "P6_3mc", "conventional_vectors_ang": {"a": [1.592, 2.757, 0.0], "b": [1.592, -2.757, 0.0], "c": [0.0, 0.0, -5.184]}, "about": "Its lattice was relaxed beforehand in our DFT code, with r²SCAN.", "conduction_edge_at": "Γ", "valence_edge_at": "Γ"}, "cell": {"about": "One neutral dopant in a periodic cell with the undoped lattice, so the dopants form an ordered array, all of them substitutional, with no pairs, clusters or compensating defects. It doesn't show whether so much can be dissolved, or how much of it would be active in a real sample. In particular, one neutral dopant can't form a negative DX centre by taking another's electron.", "formula": "Ga71N72Al", "nearest_dopants_apart_ang": 11.0, "vectors_ang": [[0.0, 11.029, 0.0], [-9.552, 5.515, 0.0], [0.0, 0.0, 15.553]]}, "structure": {"method": "r²SCAN in VASP 6.6.1 (our patched build), on a k-mesh of 3×3×3, through Γ, with our own optimiser. PBEsol first relaxed 6 starts with no symmetry in a cell of 72 atoms: the dopant on its site, with its neighbours moved out or in, with a bond broken in either of two ways, and shaken. r²SCAN then relaxed the lowest few there, each with the symmetry that it nearly had, and the best once more with no symmetry and a bond stretched. The lowest, and up to three others that might be lower at this concentration, were then relaxed in this cell. A form with less symmetry is taken only if it's lower by about 0.03 eV. In r²SCAN, a dopant whose valence differs from the replaced atom's began with a moment, and unless one is given lost it, or was lower without it. A hybrid's own relaxation, which wasn't run, might trap a carrier that this leaves free.", "site": "Ga site, beside 4 N", "point_group": "3m", "keeps_the_site's_symmetry": true, "dopant's_move_ang": 0.0, "bonds_ang": ["N 1.891", "N 1.891", "N 1.891", "N 1.898"], "the_replaced_atom's_bonds_ang": ["N 1.946", "N 1.946", "N 1.946", "N 1.954"], "atoms_near_the_dopant_ang": ["Al 0.000 0.000 0.000", "N 0.000 1.787 -0.617", "N -1.548 -0.894 -0.617", "N 1.548 -0.894 -0.617", "N 0.000 0.000 1.898", "Ga 0.000 1.832 -2.577", "Ga -1.586 -0.916 -2.577", "Ga 1.586 -0.916 -2.577", "Ga 0.000 1.829 2.583", "Ga -1.584 -0.914 2.583", "Ga 1.584 -0.914 2.583", "Ga -1.586 2.747 0.001", "Ga 3.172 0.000 0.001", "Ga 1.586 2.747 0.001", "Ga -1.586 -2.747 0.001", "Ga -3.172 0.000 0.001", "Ga 1.586 -2.747 0.001", "N 0.000 0.000 -3.232", "N 3.186 1.839 -0.636", "N 0.000 -3.679 -0.636", "N -3.186 1.839 -0.636", "N -1.592 2.756 1.955", "N 3.182 0.000 1.955", "N 1.592 2.756 1.955", "N -1.591 -2.756 1.955", "N -3.182 0.000 1.955", "N 1.591 -2.756 1.955"]}, "lattice_strain": {"method": "r²SCAN in VASP 6.6.1 (our patched build): the doped cell's stress, less the undoped cell's and corrected for the plane waves' cutoff and the forces left on its atoms, over the host's stiffness. This is the strain that would free the cell, to first order, averaged over the dopant's orientations. It includes the free carriers' own effect. The bands below are at the undoped lattice, and the gap's further change is the undoped host's under this strain, in r²SCAN.", "known_error": "Against measured lattices, for 17 dopants in Si, Ge, diamond, GaAs, GaSb and two oxides, the median error in the strain over the dopants' density was 0.25 Å³, or 9%, with every sign right, which passed our check. In those oxides, Nb's in SrTiO₃ was 1% too large, and Sn's in In₂O₃ 37% too small. It has no layered host.", "mean_linear_strain_percent": -0.043, "by_axis_percent": {"across c": -0.04, "along c": -0.049}, "linear_strain_over_the_dopants'_density_ang3": -0.7, "gap's_further_change_eV": 0.009}, "bands": {"method": "Each method is a self-consistent run in VASP 6.6.1 (our patched build) on the structure above, with a Gaussian smearing of 0.08 eV and no spin–orbit coupling. Our own script unfolds its orbitals by projecting them on the host's Bloch states. A doped cell's band edge is where most of the weight of the host's edge state has gone, so the dopant's own states may lie in the gap beyond it. Where the dopant splits degenerate states, an edge or valley is the mean of those that fold onto one k-point of the cell. Changes are from the same cell with no dopant, and an edge's own shift is against the mean potential at the cores of the host's atoms beyond the dopant's neighbours. A share on an atom is that of the weight within all the atoms' spheres. Carriers count as free where over half of their orbital (or 35%, if that gives a whole number of them) lies on the host's few states nearest the edge, or nearly all on its nearest dozen, and the edge itself holds some. Two filled orbitals that share one such state evenly count as one. The plane waves reach 430 eV, with the PAW files Al_GW, Ga_d_GW and N_GW. The array folds host states near the conduction edge onto each other, and the dopant's self-consistent potential mixes them. The scattering potential is the root-mean-square matrix element between those that first become nearly level, about 0.65 eV from the edge and 0.40 Å⁻¹ apart, times the cell's volume. Where a second band is nearly level at the same wavevector, the mean includes the element with it too, which may be zero by symmetry. In the Born approximation the rate of scattering between them goes as its square. It isn't a mobility, and says nothing of scattering between other states. It's left out where the dopant mixes them strongly with further levels.", "known_error": "For 11 isovalent dopants in tetrahedral hosts and In₂O₃, HSE06's change of gap, with the lattice free, always had the measured sign, and a median error of 0.02 eV, or 18% (15 to 34% in the meta-GGAs). It missed our check on the differences between one host's dopants. In our tests on F in ZnO and Al in Si, a cutoff of 620 eV with finer grids moved the meta-GGAs' change of gap, Fermi level and mass by at most 1%. For Al in 54 atoms of Si, a finer k-mesh moved HSE06's by 3%, 1% and under 1%. The array's shape matters. For 147 dopants in two shapes of cell, scaled to one concentration, r²SCAN's change of gap differed by a median of 0.012 eV (28% of it), and for one in ten by over 0.04 eV, or more than its own size. ", "r²SCAN, a meta-GGA": {"k_mesh": "3×3×3, through Γ", "spin": "It was run without spin.", "outcome": "It gives no free carriers.", "undoped_gap_eV": 2.326, "gap_change_eV": 0.024, "conduction_edge": {"shift_eV": 0.013, "weight_kept_percent": 100, "on_the_dopant_percent": 0.2}, "valence_edge": {"shift_eV": -0.011, "weight_kept_percent": 99, "on_the_dopant_percent": 0.1}, "gap_between_the_cell's_filled_and_empty_bands_at_the_k_points_run_eV": 2.349, "conduction_band_at_the_level_that_one_electron_for_each_dopant_would_reach": {"slope_over_the_undoped_band's": 1.0, "with_only_the_seven_nearest_put_down_to_the_array": 1.0, "with_the_array's_own_slowing": 1.0, "weight_kept_percent": 100, "on_the_dopant_percent": 0.2, "on_the_replaced_atom_when_undoped_percent": 0.5}, "scattering_potential_for_electrons_eV_ang3": 23.0}, "TASK, a meta-GGA made for band gaps": {"k_mesh": "3×3×3, through Γ", "spin": "It was run without spin.", "outcome": "It gives no free carriers.", "undoped_gap_eV": 2.982, "gap_change_eV": 0.025, "conduction_edge": {"shift_eV": 0.013, "weight_kept_percent": 100, "on_the_dopant_percent": 0.2}, "valence_edge": {"shift_eV": -0.012, "weight_kept_percent": 99, "on_the_dopant_percent": 0.1}, "gap_between_the_cell's_filled_and_empty_bands_at_the_k_points_run_eV": 3.006, "conduction_band_at_the_level_that_one_electron_for_each_dopant_would_reach": {"slope_over_the_undoped_band's": 1.0, "with_only_the_seven_nearest_put_down_to_the_array": 1.0, "with_the_array's_own_slowing": 1.0, "weight_kept_percent": 100, "on_the_dopant_percent": 0.1, "on_the_replaced_atom_when_undoped_percent": 0.5}, "scattering_potential_for_electrons_eV_ang3": 26.0}, "LAK, a meta-GGA made for gaps and bonding": {"k_mesh": "3×3×3, through Γ", "spin": "It was run without spin.", "outcome": "It gives no free carriers.", "undoped_gap_eV": 2.699, "gap_change_eV": 0.024, "conduction_edge": {"shift_eV": 0.013, "weight_kept_percent": 100, "on_the_dopant_percent": 0.3}, "valence_edge": {"shift_eV": -0.011, "weight_kept_percent": 99, "on_the_dopant_percent": 0.1}, "gap_between_the_cell's_filled_and_empty_bands_at_the_k_points_run_eV": 2.721, "conduction_band_at_the_level_that_one_electron_for_each_dopant_would_reach": {"slope_over_the_undoped_band's": 1.0, "with_only_the_seven_nearest_put_down_to_the_array": 1.0, "with_the_array's_own_slowing": 1.0, "weight_kept_percent": 100, "on_the_dopant_percent": 0.2, "on_the_replaced_atom_when_undoped_percent": 0.5}, "scattering_potential_for_electrons_eV_ang3": 25.0}, "no_result": {"HSE06": "It wasn't run in this cell."}, "agreement": "The methods agree on the number of free carriers. At the undoped lattice the gap widens in r²SCAN, TASK and LAK."}, "run_times": ["PBEsol relaxation of a doped cell in VASP, 6 runs (72 atoms): 257 to 372 s each on 8 vCPUs (AMD EPYC).", "r²SCAN relaxation of a doped cell in VASP, 3 runs (72 to 144 atoms): 826 to 3,703 s each on 32 vCPUs (AMD EPYC).", "r²SCAN bands of the doped cell in VASP (144 atoms): 1,654 s on 32 vCPUs (Intel Xeon).", "r²SCAN bands of the undoped cell in VASP (144 atoms): 2,691 s on 32 vCPUs (AMD EPYC).", "TASK bands of the doped cell in VASP (144 atoms): 1,682 s on 32 vCPUs (AMD EPYC).", "TASK bands of the undoped cell in VASP (144 atoms): 1,520 s on 32 vCPUs (AMD EPYC).", "LAK bands of the doped cell in VASP (144 atoms): 2,083 s on 32 vCPUs (AMD EPYC).", "LAK bands of the undoped cell in VASP (144 atoms): 2,446 s on 32 vCPUs (AMD EPYC).", "r²SCAN stress of the doped cell in VASP (144 atoms): 3,408 s on 32 vCPUs (Intel Xeon).", "r²SCAN stress of the undoped cell in VASP (144 atoms): 1,853 s on 32 vCPUs (AMD EPYC)."]}